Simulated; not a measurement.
{"formula": "LaNi2Sn2", "space_group": "P4/nmm", "property": "phonon-limited electrical resistivity", "method": {"name": "An attempt at harmonic phonons and their coupling to the electrons by linear response in r²SCAN, without spin–orbit coupling", "program": "dft", "known_error": "In our tests, several metals that have been made had an imaginary phonon in PBEsol, and of the 48 that didn't, three had one in r²SCAN."}, "values": {"resistivity_300K_microohm_cm": null}, "structure": {"origin_choice": 2, "cell": {"a": 4.469, "c": 10.17}, "sites": [["La", "2c", 0.25, 0.25, 0.2396], ["Ni", "2a", 0.75, 0.25, 0], ["Ni", "2c", 0.25, 0.25, 0.6266], ["Sn", "2b", 0.75, 0.25, 0.5], ["Sn", "2c", 0.25, 0.25, 0.8767]], "relaxed_in": "r²SCAN", "starting_structure": "a calculated one from the Materials Project"}, "ground_state": {"method": "r²SCAN", "program": "dft", "energy_above_hull_meV_per_atom": 0, "magnetic_order": "none"}, "notes_on_the_results": {"notes": ["No value is given. In r²SCAN it has an imaginary harmonic phonon, of 3.6i meV at Γ. The crystal may distort, or be held by its atoms' own motion, or the functional may be wrong. A mode this small can also come from too few k-points. Over the two modes of that frequency, Ni has 64% of the atoms' mean square displacement and Sn 30%. That displacement is 100% in the plane of a and b. Of the mean square motion between Ni and its nearest neighbours (Sn), 2% is along the bonds and the rest across them."]}, "run_times": {"this_property": ["r²SCAN single point, 2 runs (10 atoms): 8 s (75 k-points) and 22 s (432 k-points) on 4 vCPUs (AMD EPYC).", "r²SCAN relaxation (10 atoms, 196 k-points, 3 steps): 12 s on 16 vCPUs (AMD EPYC).", "r²SCAN DFPT electron–phonon coupling with its ground state, Boltzmann resistivity and Eliashberg equations, stopped early after an imaginary phonon (10 atoms, 216 k-points, 8-point q-mesh): 1.9 min on 60 vCPUs (Intel Xeon).", "Together these used 2.0 vCPU-hours."]}}